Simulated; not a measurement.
{"formula": "Ta4CrRu3", "space_group": "P4/mmm", "property": "optical response and colour of a metal", "method": {"name": "r²SCAN", "program": "dft", "known_error": "In our tests on 21 metals, its reflectance near 633 nm missed the measured one by 4 percentage points in the median, but by 19 to 28 in copper, TiN and AuAl₂, and in an earlier test by 38 in VN."}, "notes": ["The spectrum is that of independent particles, without local fields or spin–orbit coupling. The free electrons' damping isn't calculated, but taken as 0.1 eV. The transitions between bands are smeared by 0.1 eV, and their lifetimes, which would smooth peaks and dips, are left out.", "A reflectance is a flat surface's at normal incidence, and the colour is that of its mirror reflection in daylight. They and ε are means over polarisations. The film is free-standing and has that mean ε, and the sunlight is AM1.5G. The sphere is far smaller than the wavelength, and a value for a range is a mean over photon energy.", "These are the figures of the magnetic order that is given, and can change much with that order. The plasma energy and colour can be far off if the moments are false.", "The lowest plasmon is taken as the first energy at which ε₁ rises through zero with an ε₂ under 2, or under 5 if that zero is sharp. The strongest peak of energy loss can lie far higher. Over 8 eV ε₁ often grazes zero, so the plasmon can be many eV wide, and another zero could have counted. Its energy hasn't been tested against measurement.", "The remaining notes are on the crystal's structure and ground state.", "r²SCAN puts the magnetic metals Cr, Fe and Co too low in energy beside many of their compounds, so one that has been made can seem unstable, most of all where that element is among its competing phases.", "The magnetic orders were compared without spin–orbit coupling, which is strong on Ru, and can change which is lowest."], "caution": "The crystal's structure or ground state is in some doubt; see the notes after the results.", "values": {"unscreened_plasma_energy_of_free_electrons_eV": 4.24, "least_unscreened_plasma_energy_over_polarisations_eV": 3.45, "polarisation_of_plasmon_and_onset": "across c", "lowest_plasmon_eV": 16.42, "interband_onset_eV": null, "reflectance_percent": {"450 nm": 54, "550 nm": 54, "633 nm": 54, "650 nm": 54}, "permittivity_at_633_nm": {"ε1": 8.1, "ε2": 26}, "interband_ε2": {"0.5 eV": 67, "0.75 eV": 40, "1 eV": 28, "1.25 eV": 28, "1.5 eV": 28, "2 eV": 26, "3 eV": 22, "5 eV": 14}, "colour_CIELAB": {"L*": 79, "a*": 0, "b*": 0, "C*": 0}, "sunlight_absorbed_by_an_opaque_piece_percent": 42, "daylight_through_a_10_nm_film_percent": 16, "width_of_hyperbolic_range_eV": 0.0, "absorption_of_a_small_sphere_in_water_um2_per_um3": {"400 to 700 nm": 9.1, "700 to 1350 nm": 4.4}, "mean_interband_ε2_from_800_to_2500_nm": 35}, "structure": {"cell": {"a": 3.129, "c": 12.614}, "sites": [["Ta", "2g", 0, 0, 0.1171], ["Ta", "2g", 0, 0, 0.3736], ["Cr", "1c", 0.5, 0.5, 0], ["Ru", "1d", 0.5, 0.5, 0.5], ["Ru", "2h", 0.5, 0.5, 0.2492]], "relaxed_in": "r²SCAN", "starting_structure": "a calculated one from the Alexandria database"}, "ground_state": {"method": "r²SCAN", "program": "dft", "energy_above_hull_meV_per_atom": 47, "magnetic_order": "ferromagnetic", "kind_of_order_is_decided_in_this_method": false}, "notes_on_the_results": {"notes": ["The free electrons' plasma energy is 4.24 eV (4.6 across c and 3.5 along c). The plasmon is given for light polarised across c, where the crystal conducts best. That polarisation's ε₁ first rises through zero at 1.07 eV, but with an ε₂ of 30 that is too damped to count as a plasmon. The lowest zero that is sharp, or has little loss, is the plasmon at 16.42 eV.", "For light polarised across c, the ε₂ of the transitions between bands is already over 1 at 0.3 eV, the lowest energy that is looked at, so no onset is given. A clear window, in which it stays under 1 just above the plasmon, is looked for only where the plasmon lies under 5 eV.", "At 633 nm, depending on the polarisation, it reflects 52% across c and 58% along c, a contrast of 6 points.", "The absorption of a small sphere of it in water has no strong, clear peak between 0.5 and 5 eV, but rises to 38 μm² per μm³ by 5 eV. The sphere's plasmon needs ε₁ near −3.5 and a small ε₂.", "From 0.96 eV to 1.07 eV, ε₁ is negative for one polarisation and positive for another, and that is the widest of several such stretches. But to count as hyperbolic it has to be larger in size than ε₂ in both, and no such range is 0.05 eV wide. Within that stretch it comes nearest at 1.01 eV, where ε is −3.6 + 29i across c and 3.5 + 30i along c.", "The remaining notes are on the crystal's structure and ground state.", "The magnetic order is undecided, since the lowest states are too close to rank with confidence. DFT often gives a metal weak moments that the real one lacks, so this one's may not be real."]}, "run_times": {"this_property": ["r²SCAN single point with independent-particle optics (8 atoms, 784 k-points, 138 bands, k·p interpolation between the k-points, spin-polarised): 4.4 min on 4 vCPUs (AMD EPYC)."]}}